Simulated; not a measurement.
{"formula": "Na2AgUS4", "space_group": "P2/m", "property": "band gap", "method": {"name": "HSE06, without phonons or spin–orbit coupling", "program": "dft", "known_error": "We have no test on such magnets, and in our tests on four magnetic dioxides of actinides HSE06 missed the measured gap by 0.3 eV on average."}, "notes": ["Whether the gap is direct is judged in the zone of the magnetic cell, which is twice as large as the crystal's primitive cell and folds its bands.", "HSE06 with spin–orbit coupling isn't set up here for magnets.", "Spin–orbit coupling, which is left out, splits a partly filled f shell, and may change this gap markedly.", "The remaining notes are on the crystal's structure and ground state.", "A partly filled 5f shell has several states in r²SCAN, and a calculation can end in one that is up to 0.1 eV per atom above the lowest, with another gap and another ranking of the magnetic orders.", "The ground state's moments on uranium are the spins alone, without the orbital moments that spin–orbit coupling brings. The real moments on uranium, and their order, may be quite different, or they may vanish.", "r²SCAN puts the filled 5f levels of uranium too high and the empty ones too low, so the real gap may be much wider than r²SCAN's.", "The ground state's two gaps alone don't show whether spin–orbit coupling has inverted the bands.", "r²SCAN can choose the wrong magnetic order, or give one to a crystal that really has none."], "values": {"band_gap_eV": 1.18, "gap_type": "indirect", "least_direct_gap_eV": 1.28, "band_gap_with_spin_orbit_eV": null}, "structure": {"cell": {"a": 6.497, "b": 4.041, "c": 6.979, "beta": 107.93}, "sites": [["Na", "1a", 0, 0, 0], ["Na", "1e", 0.5, 0.5, 0], ["Ag", "1f", 0, 0.5, 0.5], ["U", "1g", 0.5, 0, 0.5], ["S", "2m", 0.2648, 0, 0.7316], ["S", "2n", 0.2681, 0.5, 0.2761]], "relaxed_in": "r²SCAN", "starting_structure": "a calculated one from the Alexandria database"}, "ground_state": {"method": "r²SCAN", "program": "dft", "energy_above_hull_meV_per_atom": 29, "band_gap_eV": 0.29, "band_gap_with_spin_orbit_eV": 0.18, "magnetic_order": "antiferromagnetic"}, "run_times": {"this_property": ["HSE06 single point with band energies, 2 runs (16 atoms, 24 k-points, bands at 6 k-points, spin-polarised): 8.0 to 19 min each on 16 vCPUs (Intel Xeon).", "PBEsol+U single point, 3 runs (16 atoms, 8 k-points, spin-polarised): 25 s to 2.8 min each on 4 vCPUs (Intel Xeon), summing to 3.8 min.", "PBEsol+U search for the lowest filling of the orbitals (16 atoms, 8 k-points, spin-polarised, light settings): 4.6 min on 4 vCPUs (Intel Xeon).", "Together these used 7.9 vCPU-hours."]}}